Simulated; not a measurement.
{"material": "amorphous Sn₀.₇Nb₀.₃O₂.₁₅ on InP", "family": "amorphous insulators on silicon, germanium and other cubic channels", "design": {"channel": "InP", "host": "Sn", "guest": "Nb", "share": 0.3, "nitrogen": 0}, "what": "one cell of amorphous Sn₀.₇Nb₀.₃O₂.₁₅", "formula": "Nb10Sn23O71", "method": "Quenched from the melt with the learned potential PET-MAD, which also gave the vibrations, and relaxed with its cell in r²SCAN (our DFT code). The gap with vibrations is from one snapshot, so its difference from the gap at rest is noisy. A gap is at Γ. It passes over one filled level for every 20 anions, and up to as many empty ones that are spread over fewer than ten atoms. The optical permittivity is from r²SCAN in VASP.", "check_against_measurements": {"summary": "This method failed its check, against internal photoemission from one group on 12 channels and photoemission from seven groups on silicon. Between channels, a change in the insulator's conduction edge over the channel's valence edge was 0.68 eV off (root mean square), where 0.5 was allowed and predicting no change gives 0.70. A change of insulator was 0.69 eV off for electrons, against 0.64, and 0.87 for holes, against 0.92. Without silica, both were about twice as far off as predicting no change. Against internal photoemission, the conduction edges of insulators other than silica lay 0.5 eV too low on silicon, on average, and 0.5 eV too high on germanium. Barriers for holes were 0.7 eV too high on average, and Al₂O₃'s and HfO₂'s on silicon 0.9 to 2.3 eV too high. Nine of the alloy channels weren't compared, SiGe among them. The channel's gap, which the barrier for electrons subtracts, is unchecked, as are the density, the permittivity and the bonds.", "properties": {}}, "caveats": ["By our own rule, a cell is partly crystallised if its cations' strongest Bragg peak is over half a perfect crystal's. Glassy ones have 0.15 to 0.4 of it, and some lie between.", "The hybrid's gaps of these glasses can miss those of real films by about 2 eV either way. Silica's is 9.9 eV against a measured 8.9 (Afanas'ev and Stesmans, 2000)."], "quench_ps": 14.7, "partly_crystallised": false, "density_g_cm3": 4.985, "optical_permittivity_zz": 3.697, "gap_ev": {"r2scan": 2.802, "hse06": 3.836, "dielectric_dependent_pbe0": 4.77, "dielectric_dependent_pbe0_with_vibrations": 4.489}, "cations": {"Nb": {"anions_around": 5.7, "median_bond_angstrom": 1.994}, "Sn": {"anions_around": 5.522, "median_bond_angstrom": 2.05}}, "largest_force_left_ev_angstrom": 0.054, "structure_from_learned_potential": {"lattice_angstrom": [[11.717, 0.0, 0.0], [0.0, 11.717, 0.0], [0.0, 0.0, 11.717]], "sites_fractional": [["Nb", 0.1925, 0.926, 0.6123], ["Nb", 0.3826, 0.7375, 0.513], ["O", 0.2155, 0.9402, 0.1794], ["O", 0.2445, 0.4621, 0.3193], ["O", 0.9247, 0.5461, 0.2426], ["O", 0.4213, 0.5111, 0.9493], ["O", 0.7873, 0.1734, 0.0223], ["Sn", 0.4509, 0.4147, 0.0886], ["O", 0.8825, 0.0021, 0.647], ["O", 0.051, 0.5918, 0.4631], ["Nb", 0.3071, 0.6014, 0.2656], ["O", 0.4613, 0.3578, 0.3742], ["O", 0.0444, 0.8368, 0.0477], ["Sn", 0.4298, 0.0749, 0.5644], ["Nb", 0.3299, 0.2692, 0.3604], ["Sn", 0.0168, 0.892, 0.886], ["O", 0.9507, 0.4661, 0.8769], ["O", 0.4552, 0.5239, 0.2181], ["O", 0.0562, 0.8792, 0.508], ["O", 0.0925, 0.5883, 0.0336], ["O", 0.7182, 0.8121, 0.6088], ["Nb", 0.2442, 0.559, 0.9683], ["Sn", 0.241, 0.1015, 0.8421], ["O", 0.387, 0.1294, 0.4062], ["Sn", 0.0522, 0.9691, 0.1902], ["O", 0.4551, 0.8119, 0.042], ["O", 0.6808, 0.9068, 0.0806], ["Sn", 0.6585, 0.8995, 0.4785], ["O", 0.5509, 0.0916, 0.976], ["O", 0.28, 0.7375, 0.3636], ["O", 0.5796, 0.3127, 0.0549], ["O", 0.6722, 0.8729, 0.875], ["O", 0.246, 0.2885, 0.4924], ["O", 0.3006, 0.647, 0.1144], ["Sn", 0.1089, 0.7408, 0.4174], ["O", 0.0361, 0.3307, 0.4063], ["Sn", 0.7091, 0.0315, 0.953], ["Sn", 0.1912, 0.2728, 0.0909], ["O", 0.6253, 0.8907, 0.3138], ["O", 0.5916, 0.0346, 0.5532], ["O", 0.0312, 0.0702, 0.3383], ["O", 0.5121, 0.4626, 0.7395], ["Sn", 0.0957, 0.2502, 0.5645], ["Sn", 0.9555, 0.0191, 0.4876], ["O", 0.5646, 0.6845, 0.8597], ["O", 0.1356, 0.8944, 0.7542], ["O", 0.0495, 0.1399, 0.1192], ["Sn", 0.0612, 0.3551, 0.8027], ["O", 0.9299, 0.2229, 0.8095], ["O", 0.6721, 0.437, 0.2394], ["O", 0.8247, 0.3939, 0.0658], ["O", 0.1289, 0.6294, 0.2529], ["O", 0.0586, 0.2984, 0.9724], ["Sn", 0.7812, 0.8912, 0.7384], ["O", 0.0527, 0.3787, 0.1722], ["Sn", 0.5722, 0.344, 0.6345], ["Sn", 0.77, 0.9075, 0.2372], ["O", 0.1886, 0.4601, 0.8601], ["O", 0.3044, 0.0445, 0.6882], ["O", 0.3061, 0.6606, 0.8594], ["Sn", 0.0633, 0.4835, 0.3323], ["O", 0.8176, 0.9514, 0.41], ["O", 0.1183, 0.0714, 0.5595], ["Sn", 0.3315, 0.9281, 0.064], ["O", 0.1658, 0.2253, 0.7462], ["O", 0.0386, 0.3863, 0.6416], ["O", 0.6284, 0.1515, 0.2092], ["O", 0.3112, 0.9574, 0.9043], ["O", 0.7243, 0.2964, 0.6733], ["Nb", 0.4511, 0.5965, 0.8005], ["Sn", 0.9528, 0.1515, 0.9677], ["Sn", 0.7592, 0.5916, 0.2031], ["O", 0.8881, 0.9927, 0.1608], ["O", 0.2923, 0.1834, 0.9853], ["O", 0.4121, 0.6617, 0.6527], ["O", 0.8757, 0.6144, 0.0504], ["O", 0.426, 0.6002, 0.4119], ["O", 0.5203, 0.7953, 0.4906], ["O", 0.4281, 0.0193, 0.1672], ["O", 0.9269, 0.1855, 0.5439], ["O", 0.3966, 0.2666, 0.1769], ["O", 0.9092, 0.7989, 0.8002], ["Sn", 0.7274, 0.2871, 0.1557], ["Nb", 0.5019, 0.1475, 0.1184], ["Nb", 0.6008, 0.7784, 0.9997], ["Sn", 0.825, 0.1657, 0.6879], ["O", 0.842, 0.2415, 0.2684], ["O", 0.8331, 0.7501, 0.2148], ["O", 0.6598, 0.6227, 0.342], ["O", 0.0328, 0.8217, 0.2821], ["O", 0.7193, 0.0604, 0.7787], ["O", 0.4558, 0.228, 0.6349], ["Sn", 0.0062, 0.229, 0.2716], ["Nb", 0.9554, 0.4707, 0.0318], ["O", 0.3469, 0.9165, 0.5332], ["O", 0.2161, 0.7631, 0.5674], ["Nb", 0.5582, 0.5035, 0.3689], ["O", 0.6438, 0.658, 0.088], ["Sn", 0.9975, 0.701, 0.1527], ["O", 0.0887, 0.0497, 0.9121], ["O", 0.8807, 0.9974, 0.9239], ["O", 0.608, 0.4542, 0.5109], ["O", 0.1963, 0.2292, 0.2578], ["O", 0.275, 0.4221, 0.0743]]}, "structure_after_r2scan": {"lattice_angstrom": [[11.795, 0.179, 0.025], [0.179, 11.653, 0.141], [0.025, 0.141, 11.626]], "sites_fractional": [["Nb", 0.1943, 0.9242, 0.6129], ["Nb", 0.3853, 0.7374, 0.5076], ["O", 0.2141, 0.9395, 0.1809], ["O", 0.2468, 0.4577, 0.3177], ["O", 0.9237, 0.5488, 0.2592], ["O", 0.4191, 0.5123, 0.9501], ["O", 0.7871, 0.1771, 0.0185], ["Sn", 0.4474, 0.4117, 0.0885], ["O", 0.8847, 0.001, 0.6493], ["O", 0.063, 0.5886, 0.469], ["Nb", 0.3041, 0.6023, 0.2617], ["O", 0.4607, 0.355, 0.3723], ["O", 0.0426, 0.8364, 0.0505], ["Sn", 0.4283, 0.0732, 0.5673], ["Nb", 0.3286, 0.2715, 0.3593], ["Sn", 0.0179, 0.8927, 0.886], ["O", 0.9491, 0.473, 0.8709], ["O", 0.4529, 0.5226, 0.2141], ["O", 0.0564, 0.8781, 0.5125], ["O", 0.0892, 0.5899, 0.0282], ["O", 0.7245, 0.8092, 0.6104], ["Nb", 0.2396, 0.5602, 0.9635], ["Sn", 0.2394, 0.1005, 0.8421], ["O", 0.389, 0.1295, 0.4076], ["Sn", 0.0509, 0.9677, 0.1907], ["O", 0.4593, 0.8129, 0.0505], ["O", 0.6829, 0.9089, 0.0799], ["Sn", 0.6578, 0.8962, 0.4797], ["O", 0.5533, 0.0956, 0.9767], ["O", 0.2753, 0.7392, 0.3586], ["O", 0.581, 0.3133, 0.0568], ["O", 0.6745, 0.8731, 0.874], ["O", 0.2433, 0.2863, 0.4924], ["O", 0.2954, 0.6508, 0.1098], ["Sn", 0.1106, 0.7405, 0.4229], ["O", 0.0345, 0.3285, 0.4051], ["Sn", 0.7118, 0.0332, 0.9524], ["Sn", 0.1885, 0.2732, 0.0878], ["O", 0.6253, 0.8942, 0.3146], ["O", 0.5886, 0.0285, 0.5588], ["O", 0.0305, 0.0684, 0.3376], ["O", 0.5115, 0.4606, 0.7449], ["Sn", 0.0943, 0.2477, 0.5646], ["Sn", 0.9534, 0.019, 0.4875], ["O", 0.5611, 0.6875, 0.8622], ["O", 0.1386, 0.891, 0.757], ["O", 0.0486, 0.1401, 0.1174], ["Sn", 0.0605, 0.3618, 0.7969], ["O", 0.9291, 0.2275, 0.8062], ["O", 0.6752, 0.4358, 0.2398], ["O", 0.8289, 0.3946, 0.0646], ["O", 0.1281, 0.6251, 0.2502], ["O", 0.0566, 0.3015, 0.968], ["Sn", 0.7831, 0.8903, 0.7385], ["O", 0.0524, 0.3805, 0.1683], ["Sn", 0.5656, 0.3411, 0.6382], ["Sn", 0.7692, 0.9128, 0.2377], ["O", 0.1866, 0.4627, 0.8552], ["O", 0.3027, 0.0427, 0.6883], ["O", 0.3037, 0.6625, 0.854], ["Sn", 0.0671, 0.4827, 0.3367], ["O", 0.8157, 0.9544, 0.4121], ["O", 0.1169, 0.0692, 0.559], ["Sn", 0.334, 0.9294, 0.0695], ["O", 0.1635, 0.2268, 0.7437], ["O", 0.0365, 0.3892, 0.634], ["O", 0.6376, 0.1448, 0.2097], ["O", 0.3149, 0.9574, 0.9076], ["O", 0.7209, 0.2961, 0.6662], ["Nb", 0.452, 0.5989, 0.8015], ["Sn", 0.9522, 0.1546, 0.9658], ["Sn", 0.7621, 0.5922, 0.2094], ["O", 0.8876, 0.9958, 0.161], ["O", 0.2881, 0.1833, 0.9829], ["O", 0.416, 0.662, 0.6494], ["O", 0.8765, 0.6152, 0.0577], ["O", 0.4232, 0.6007, 0.4058], ["O", 0.5235, 0.7907, 0.4871], ["O", 0.4293, 0.0188, 0.1703], ["O", 0.9263, 0.1865, 0.5433], ["O", 0.3989, 0.2637, 0.1756], ["O", 0.9121, 0.7987, 0.8053], ["Sn", 0.7289, 0.2876, 0.1535], ["Nb", 0.5089, 0.1437, 0.123], ["Nb", 0.6026, 0.7792, 0.9993], ["Sn", 0.8262, 0.167, 0.688], ["O", 0.8437, 0.2418, 0.2678], ["O", 0.8318, 0.7523, 0.2199], ["O", 0.6566, 0.6196, 0.3433], ["O", 0.0313, 0.8198, 0.2857], ["O", 0.7196, 0.0635, 0.778], ["O", 0.4528, 0.2248, 0.6398], ["Sn", 0.007, 0.2301, 0.2696], ["Nb", 0.9567, 0.4712, 0.0269], ["O", 0.3472, 0.9153, 0.5337], ["O", 0.2194, 0.7609, 0.5672], ["Nb", 0.5564, 0.5, 0.3659], ["O", 0.6495, 0.6581, 0.0894], ["Sn", 0.9943, 0.7006, 0.1569], ["O", 0.0883, 0.0496, 0.9106], ["O", 0.883, 0.0008, 0.923], ["O", 0.5981, 0.4522, 0.5122], ["O", 0.1975, 0.228, 0.2561], ["O", 0.2725, 0.4212, 0.0708]]}, "run_times": ["r²SCAN and HSE06 on the channel's crystal in our DFT code (8 atoms): 28 s on 16 vCPUs (AMD EPYC).", "melt, quench and vibrations of the glass with PET-MAD, 6 runs (104 atoms): 2,108 to 2,240 s each on 4 vCPUs (AMD EPYC).", "r²SCAN relaxation of the glass in our DFT code, 6 runs (104 atoms): 143 to 1,644 s each on 16 vCPUs (AMD EPYC, Intel Xeon).", "levels of the glass in our DFT code, once with HSE06 and twice with dielectric-dependent PBE0, 6 runs (104 atoms): 312 to 938 s each on 16 vCPUs (AMD EPYC, Intel Xeon).", "melt and quench of the insulator on the channel with PET-MAD, 10 runs (248 atoms): 744 to 1,378 s each on 16 vCPUs (AMD EPYC, Intel Xeon).", "r²SCAN relaxation of the stack in our DFT code, 10 runs (248 atoms): 224 to 443 s each on 16 vCPUs (AMD EPYC, Intel Xeon)."]}